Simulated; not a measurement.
{"formula": "NiPdGaAl", "space_group": "F-43m", "property": "optical response and colour of a metal", "method": {"name": "r²SCAN", "program": "dft", "known_error": "In our tests on 21 metals, its reflectance near 633 nm missed the measured one by 4 percentage points in the median, but by 19 to 28 in copper, TiN and AuAl₂, and in an earlier test by 38 in VN."}, "notes": ["The spectrum is that of independent particles, without local fields or spin–orbit coupling. The free electrons' damping isn't calculated, but taken as 0.1 eV. The transitions between bands are smeared by 0.1 eV, and their lifetimes, which would smooth peaks and dips, are left out.", "A reflectance is a flat surface's at normal incidence, and the colour is that of its mirror reflection in daylight. They and ε are means over polarisations. The film is free-standing and has that mean ε, and the sunlight is AM1.5G. The sphere is far smaller than the wavelength, and a value for a range is a mean over photon energy. The dip is the lowest clear local minimum from 390 to 750 nm, and its place is only rough.", "The lowest plasmon is taken as the first energy at which ε₁ rises through zero with an ε₂ under 2, or under 5 if that zero is sharp. The strongest peak of energy loss can lie far higher. Over 8 eV ε₁ often grazes zero, so the plasmon can be many eV wide, and another zero could have counted. Its energy hasn't been tested against measurement."], "values": {"unscreened_plasma_energy_of_free_electrons_eV": 7.68, "lowest_plasmon_eV": 17.06, "interband_onset_eV": null, "reflectance_percent": {"450 nm": 45, "550 nm": 29, "633 nm": 37, "650 nm": 41}, "permittivity_at_633_nm": {"ε1": -0.98, "ε2": 5.7}, "dip_in_reflectance": {"wavelength_nm": 560, "reflectance_percent": 29}, "interband_ε2": {"0.5 eV": 2.3, "0.75 eV": 1.9, "1 eV": 0.83, "1.25 eV": 1.4, "1.5 eV": 2.9, "2 eV": 5.2, "3 eV": 14, "5 eV": 7.5}, "plasmonic_quality_−ε1/ε2_at_633_nm": 0.17, "colour_CIELAB": {"L*": 64, "a*": 9, "b*": -14, "C*": 16}, "sunlight_absorbed_by_an_opaque_piece_percent": 35, "daylight_through_a_10_nm_film_percent": 50, "absorption_of_a_small_sphere_in_water_um2_per_um3": {"400 to 700 nm": 21, "700 to 1350 nm": 7.4}, "mean_interband_ε2_from_800_to_2500_nm": 1.7}, "structure": {"cell": {"a": 5.947}, "sites": [["Ni", "4a", 0, 0, 0], ["Pd", "4b", 0.5, 0.5, 0.5], ["Ga", "4c", 0.25, 0.25, 0.25], ["Al", "4d", 0.75, 0.75, 0.75]], "relaxed_in": "r²SCAN", "starting_structure": "a calculated one from the Alexandria database"}, "ground_state": {"method": "r²SCAN", "program": "dft", "energy_above_hull_meV_per_atom": 93, "magnetic_order": "none"}, "notes_on_the_results": {"notes": ["The mean ε₁ first rises through zero at 2.03 eV, but with an ε₂ of 6.1 that is too damped to count as a plasmon. The lowest zero that is sharp, or has little loss, is the plasmon at 17.06 eV.", "Up to 8 eV, the mean ε₂ of the transitions between bands has local peaks of 14 at 2.9 eV and 13 at 5.4 eV. It is already over 1 at 0.3 eV, the lowest energy that is looked at, so no onset is given. But it falls under 1 higher up. Counting only energies below 5 eV, it stays there longest from 0.94 eV, and that stretch ends at 1.18 eV. A clear window, in which it stays under 1 just above the plasmon, is looked for only where the plasmon lies under 5 eV.", "Between 0.5 and 5 eV, a small sphere of it in water absorbs with its most prominent peak at 1.82 eV, where its cross-section for each volume is 40 μm² per μm³ and ε is −3.7 + 4.9i. The sphere's plasmon needs ε₁ near −3.5 and a small ε₂."]}, "run_times": {"this_property": ["r²SCAN single point with independent-particle optics (4 atoms, 10×10×10 k-mesh, 55 bands, k·p interpolation between the k-points): 23 s on 4 vCPUs (Intel Xeon)."]}}